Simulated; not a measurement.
{"what": "Decomposition of Cu(P(CH3)3)Cp in the gas", "formula": "CuPC8H14", "abbreviations": {"Cp": "cyclopentadienyl, C5H5"}, "about": "The first step by which one uncharged molecule falls into two, in the gas, which competes with atomic layer deposition. Routes of several steps, chains of radicals, reactions between molecules and those on surfaces weren't searched, and any of them can be far faster. The molecule is a precursor, a co-reactant or a possible by-product of a cycle that deposits a conductor, and may never have been made. Formulas show which atoms are joined, and no multiple bonds.", "method": {"program": "The DFT code, in Gaussian basis sets, with all electrons and scalar relativity (X2C), but for the values that are marked as in plane waves.", "search": "The learned potential OrbMol-v2 searched each species' shapes, conformers and spins. It also ranked the breaking of every bond outside a ring, and the usual eliminations, in which an atom or group moves through a ring of up to six to another that then leaves. It sought the saddles of up to six with low products. DFT followed the loss of each ligand from a metal, and what the potential found likeliest of the rest. Retro-ene steps, those that break two bonds of a ring, and most within one alkyl group weren't searched.", "structures": "The lowest few forms of each low spin, and the saddles, were relaxed in PBE0-D3(BJ), which also gave the harmonic vibrations. That used x2c-TZVPPall on C and H, and the energies' basis on other atoms.", "energies": "Single points on those structures, each with a search for lower electronic states, in x2c-TZVPPall (quadruple zeta from K on) with added diffuse functions, and with no counterpoise correction. Open shells are unrestricted, and so is a singlet where that lowers it. Each species has the spin that is lowest in ωB97M-V, which is the main method, and a saddle has the molecule's. ωB97M(2) is a double hybrid, which can fail badly for a partly filled d shell.", "CCSD(T)": "On restricted Hartree–Fock orbitals, in x2c-TZVPPall, plus MP2's change on going to x2c-QZVPPall with added diffuse functions. Hf to Hg instead have cc-pwCVTZ-PP and cc-pwCVQZ-PP, with core potentials. The valence is correlated, with any shells just under it. It isn't extrapolated to a complete basis.", "plane_waves": "Four functionals that are used on metals' surfaces are shown for comparison, and enter no rate. They are PAW single points on the same structures and spins, with 10 Å or more between periodic images, and cutoffs centred on 510 or 570 eV. RPBE has no dispersion, and optB88-vdW is close kin to rev-vdW-DF2, so their agreement shows little.", "thermal_terms": "An ideal gas of rigid rotors with unscaled harmonic vibrations, in one conformer. The entropy of modes under about 100 cm⁻¹ is damped by Grimme's formula. All the methods share these terms, and the spin–orbit shift.", "charges_and_bond_orders": "Intrinsic charges come from the DFT code's own form of intrinsic atomic orbitals, and bond orders are Wiberg–Mayer indices in similar orbitals.", "rates": "A channel with a saddle has transition-state theory's rate, with no tunnelling. One without is a rough ceiling, as no path was calculated: the equilibrium constant, times the rate at which its products would rejoin at every collision of hard spheres 5 Å across. That ceiling and kT/h cap every channel. A barrier to rejoining, a change of spin or the need to line up can make the real rate lower by powers of ten. Each is then slowed to 100 Pa of N2 by Lindemann and Hinshelwood's formula, with strong collisions and harmonic states. They're forward rates alone, and an error of 10 kJ/mol changes one 8-fold at 300 °C. The shared entropies' error can be tenfold too, and isn't in the spread."}, "check_against_measurements": "On 25 measured binding enthalpies of neutral ligands (mostly CO on transition metals, and amines and ethers on group 13), ωB97M-V is off by a mean of 13 kJ/mol (12%), and misses the marks that were set beforehand. On 30 measured transition metals' bond enthalpies (nearly all to F, Cl or methyl, and none of them to Zr or Hf), ωB97M-V is off by a mean of 18 kJ/mol (4.8%), and passes the marks that were set beforehand. Those had too few cases like this molecule's fastest channel to check it. Against 5 measured rates of silanes' and aluminium alkyls' eliminations at high pressure, the rates were off by a mean factor of 18.1 in ωB97M-V, 19.8 in PBE0-D3(BJ) and 86.0 in r²SCAN-D4. As free-energy barriers, in ωB97M-V, 8 differences between them of over 0.2 eV (0.68 on average) were 29% off, and 100% had the right sign. So ωB97M-V missed our pass mark (tenfold, with differences under 50% off and 85% right in sign). No transition metal's rate was checked, nor the slowing at low pressure.", "searched": {"starts_of_the_molecule": 36, "channels_ranked_by_the_learned_potential": 7, "saddles_sought": 0, "saddles_that_it_found": 0}, "doubts": ["Some of these results are doubtful; see the notes after them."], "channels": [{"reaction": "Cu(P(CH3)3)Cp → CuCp + P(CH3)3", "how": "a ligand leaves the metal", "products_less_the_molecule": {"enthalpy_at_298_K_kJ_per_mol": {"ωB97M-V": 205.5, "PBE0-D3(BJ)": 221.8, "r²SCAN-D4": 255.0, "ωB97M(2)": 243.3, "CCSD(T)": 231.6}, "agreement": "They agree on its sign, and span 49 kJ/mol, or 24% of ωB97M-V's.", "the_same_in_plane_waves": {"rev-vdW-DF2": 232.7, "r²SCAN+rVV10": 257.9, "optB88-vdW": 232.6, "RPBE": 201.8}, "PBE0-D3(BJ)_entropy_at_298_K_and_1_bar_J_per_mol_K": 144}, "ceiling_on_the_forward_rate_at_300_°C": {"log10_per_s_in_100_Pa_of_N2": {"ωB97M-V": -1.2, "PBE0-D3(BJ)": -2.7, "r²SCAN-D4": -5.7, "ωB97M(2)": -4.7, "CCSD(T)": -3.6}, "in_ωB97M-V": {"at_high_pressure": {"log10_per_s": -1.2, "Arrhenius_energy_kJ_per_mol": 207, "log10_of_the_prefactor_per_s": 17.6}, "log10_of_the_share_of_10_Pa_of_this_reactant_that_this_step_alone_would_split_at_equilibrium": -3.5}}}, {"reaction": "Cu(P(CH3)3)Cp → Cu(P(CH3)3) + Cp", "how": "a ligand leaves the metal", "products_less_the_molecule": {"enthalpy_at_298_K_kJ_per_mol": {"ωB97M-V": 363.1, "PBE0-D3(BJ)": 348.0, "r²SCAN-D4": 358.2, "ωB97M(2)": 396.0, "CCSD(T)": 404.2}, "agreement": "They agree on its sign, and span 56 kJ/mol, or 15% of ωB97M-V's.", "the_same_in_plane_waves": {"rev-vdW-DF2": 339.2, "r²SCAN+rVV10": 362.6, "optB88-vdW": 330.1, "RPBE": 292.0}, "PBE0-D3(BJ)_entropy_at_298_K_and_1_bar_J_per_mol_K": 189}, "ceiling_on_the_forward_rate_at_300_°C": {"log10_per_s_in_100_Pa_of_N2": {"ωB97M-V": -13.5, "PBE0-D3(BJ)": -12.1, "r²SCAN-D4": -13.0, "ωB97M(2)": -16.5, "CCSD(T)": -17.2}, "in_ωB97M-V": {"at_high_pressure": {"log10_per_s": -13.5, "Arrhenius_energy_kJ_per_mol": 361, "log10_of_the_prefactor_per_s": 19.4}, "log10_of_the_share_of_10_Pa_of_this_reactant_that_this_step_alone_would_split_at_equilibrium": -9.6}}}], "these_channels_together": {"conditions": "10 Pa of the vapour in 100 Pa of N2. In ωB97M-V at 300 °C the fastest is Cu(P(CH3)3)Cp → CuCp + P(CH3)3, which has only a ceiling. It's for single molecules, with no oligomer counted.", "fastest_of_them_at_300_°C": "the same in every method", "log10_of_the_ceiling_on_the_forward_rate_per_s": {"100 °C": {"ωB97M-V": -11.3, "PBE0-D3(BJ)": -13.6, "r²SCAN-D4": -18.3, "ωB97M(2)": -16.6, "CCSD(T)": -15.0}, "200 °C": {"ωB97M-V": -5.2, "PBE0-D3(BJ)": -7.0, "r²SCAN-D4": -10.7, "ωB97M(2)": -9.4, "CCSD(T)": -8.1}, "300 °C": {"ωB97M-V": -1.2, "PBE0-D3(BJ)": -2.7, "r²SCAN-D4": -5.7, "ωB97M(2)": -4.7, "CCSD(T)": -3.6}, "400 °C": {"ωB97M-V": 1.6, "PBE0-D3(BJ)": 0.3, "r²SCAN-D4": -2.3, "ωB97M(2)": -1.3, "CCSD(T)": -0.4}}, "spread_across_methods_in_powers_of_ten": {"100 °C": 6.9, "200 °C": 5.5, "300 °C": 4.5, "400 °C": 3.8}, "°C_at_which_the_ceiling_on_the_forward_rate_reaches_0.01_per_s": {"ωB97M-V": 275, "PBE0-D3(BJ)": 320, "r²SCAN-D4": 410, "ωB97M(2)": 375, "CCSD(T)": 345}, "°C_at_which_Cu(P(CH3)3)Cp → CuCp + P(CH3)3_alone_would_split_1%_of_10_Pa_of_its_reactant_at_equilibrium": {"ωB97M-V": 405, "PBE0-D3(BJ)": 455, "r²SCAN-D4": 565, "ωB97M(2)": 525, "CCSD(T)": 490}}, "species": [{"species": "Cu(P(CH3)3)Cp", "spin_in_ωB97M-V": "singlet", "in_PBE0-D3(BJ)": {"ligands": [{"ligand": "P(CH3)3", "count": 1, "distances_Å": {"Cu–P": [2.111]}, "summed_bond_order": 0.62, "intrinsic_charge_e": 0.19}, {"ligand": "Cp", "count": 1, "distances_Å": {"Cu–C": [2.195, 2.195, 2.196, 2.196, 2.196]}, "summed_bond_order": 0.5, "intrinsic_charge_e": -0.88}], "centre's_charge_e": {"intrinsic": 0.69, "Bader": 0.34}, "dipole_moment_D": 5.13, "highest_filled_level_eV": -5.38, "orbital_gap_eV": 5.0, "zero_point_energy_kJ_per_mol": 518.9, "entropy_at_298_K_J_per_mol_K": 475, "atoms_Å": "Cu 0.000 0.000 0.000; C 2.460 0.296 -2.252; H 2.737 0.654 -3.246; H 2.640 -0.777 -2.190; H 3.083 0.786 -1.504; P 0.704 0.633 -1.887; C -0.130 -0.093 -3.338; H 0.291 0.287 -4.272; H -0.025 -1.177 -3.307; H -1.193 0.145 -3.296; C 0.582 2.420 -2.235; H 1.151 2.971 -1.486; H -0.461 2.729 -2.162; H 0.963 2.660 -3.230; C -0.061 -1.614 1.488; H 0.423 -2.571 1.369; C -1.388 -1.298 1.101; H -2.091 -1.972 0.637; C -1.639 0.051 1.460; H -2.567 0.583 1.318; C -0.467 0.568 2.068; H -0.347 1.562 2.470; C 0.508 -0.461 2.086; H 1.501 -0.387 2.502"}}, {"species": "CuCp", "spin_in_ωB97M-V": "singlet", "spins_relaxed_in_DFT": ["singlet"], "in_PBE0-D3(BJ)": {"ligands": [{"ligand": "Cp", "count": 1, "distances_Å": {"Cu–C": [2.158, 2.158, 2.158, 2.158, 2.159]}, "summed_bond_order": 0.65, "intrinsic_charge_e": -0.9}], "centre's_charge_e": {"intrinsic": 0.89, "Bader": 0.54}, "atoms_Å": "Cu 0.000 0.000 0.000; C 0.753 -1.787 -0.948; H 0.612 -2.802 -0.610; C -0.083 -1.086 -1.863; H -0.969 -1.477 -2.339; C 0.492 0.196 -2.092; H 0.118 0.947 -2.770; C 1.684 0.287 -1.318; H 2.371 1.119 -1.309; C 1.845 -0.938 -0.611; H 2.675 -1.197 0.028"}}, {"species": "P(CH3)3", "spin_in_ωB97M-V": "singlet", "in_PBE0-D3(BJ)": {"bond_lengths_Å": {"C–H": [1.09], "P–C": [1.84]}, "atoms_Å": "C 0.000 0.000 0.000; H 0.182 -0.137 1.067; H 0.184 1.046 -0.260; H 0.708 -0.629 -0.542; P -1.718 -0.521 -0.402; C -2.640 0.845 0.414; H -2.261 1.829 0.124; H -3.697 0.780 0.149; H -2.562 0.741 1.498; C -1.805 0.061 -2.144; H -1.487 1.103 -2.246; H -1.168 -0.566 -2.770; H -2.829 -0.035 -2.509"}}, {"species": "Cu(P(CH3)3)", "spin_in_ωB97M-V": "doublet", "spins_relaxed_in_DFT": ["doublet"], "in_PBE0-D3(BJ)": {"ligands": [{"ligand": "P(CH3)3", "count": 1, "distances_Å": {"Cu–P": [2.238]}, "summed_bond_order": 0.44, "intrinsic_charge_e": 0.12}], "centre's_charge_e": {"intrinsic": -0.12, "Bader": -0.22}, "atoms_Å": "Cu 0.000 0.000 0.000; C 1.780 2.956 -0.124; H 1.941 2.888 0.953; H 1.795 4.006 -0.425; H 2.594 2.427 -0.620; P 0.195 2.161 -0.549; C -1.028 3.279 0.212; H -2.032 2.958 -0.066; H -0.878 4.313 -0.105; H -0.944 3.219 1.298; C 0.026 2.535 -2.325; H 0.125 3.605 -2.521; H -0.949 2.194 -2.674; H 0.791 1.994 -2.882"}}, {"species": "Cp", "spin_in_ωB97M-V": "doublet", "in_PBE0-D3(BJ)": {"bond_lengths_Å": {"C–H": [1.08], "C–C": [1.36, 1.37, 1.42, 1.44, 1.47]}, "atoms_Å": "C 0.000 0.000 0.000; H 0.212 0.166 -1.048; C 0.111 0.969 1.029; H 0.420 1.994 0.902; C -0.247 0.355 2.200; H -0.275 0.806 3.182; C -0.596 -1.044 1.906; H -0.916 -1.769 2.640; C -0.442 -1.245 0.572; H -0.614 -2.160 0.027"}}], "relaxed_again_in_plane_waves": {"method": "From the same search, relaxed in rev-vdW-DF2 with the spin held, and with vibrations by finite differences. Its entropy is harmonic, at 1 bar, with softer modes raised to 50 cm⁻¹.", "species": [{"species": "Cu(P(CH3)3)Cp", "in_rev-vdW-DF2": {"spin": "singlet", "entropy_at_298_K_J_per_mol_K": 484, "wavenumbers_cm⁻¹_(imaginary_as_negative)": "-6 45 45 160 160 183 192 198 198 212 213 250 251 287 402 601 601 656 703 703 739 739 750 766 828 828 831 832 843 843 929 929 945 990 991 1040 1040 1108 1240 1268 1268 1289 1332 1332 1399 1409 1409 1410 1410 1416 1416 1430 2941 2941 2941 3024 3025 3026 3041 3041 3041 3126 3126 3141 3141 3153"}}]}, "notes_on_the_results": {"doubts": ["ωB97M-V's energy of Cu(P(CH3)3)Cp → CuCp + P(CH3)3 is 26 kJ/mol below CCSD(T)'s 240 (both electronic), so the main value is unsure.", "ωB97M-V's energy of Cu(P(CH3)3)Cp → Cu(P(CH3)3) + Cp is 41 kJ/mol below CCSD(T)'s 416 (both electronic), so the main value is unsure."]}, "run_times": ["search over shapes, conformers and spins, with the learned potential OrbMol-v2, 5 runs (10 to 24 atoms): 15 to 156 s each on 4 vCPUs (AMD EPYC, Intel Xeon).", "rev-vdW-DF2 relaxations and vibrations in plane waves, in the DFT code (24 atoms): 2,792 s on 8 vCPUs (AMD EPYC).", "single points in four functionals in plane waves, in the DFT code, in which at least one calculation stopped for want of memory (24 atoms): 120 s on 8 vCPUs (AMD EPYC).", "single points in four functionals in plane waves, in the DFT code (24 atoms): 91 s on 16 vCPUs (AMD EPYC).", "PBE0-D3(BJ) relaxations and vibrations, in the DFT code (24 atoms): 207 s on 8 vCPUs (AMD EPYC).", "single points in four functionals, with PBE0's charges and bond orders, in the DFT code (24 atoms): 137 s on 8 vCPUs (AMD EPYC).", "survey of the ways to fall apart, with the learned potential OrbMol-v2 (24 atoms): 61 s on 4 vCPUs (AMD EPYC).", "CCSD(T) in a triple-zeta basis, and MP2 in a quadruple-zeta one, in the DFT code (24 atoms): 35 s on one H200.", "single points in four functionals in plane waves, in the DFT code, 5 runs (10 to 24 atoms): 64 to 160 s each on 8 vCPUs (AMD EPYC).", "PBE0-D3(BJ) relaxations and vibrations, in the DFT code, 4 runs (10 to 14 atoms): 33 to 205 s each on 4 vCPUs (AMD EPYC).", "single points in four functionals, with PBE0's charges and bond orders, in the DFT code, 4 runs (10 to 14 atoms): 36 to 355 s each on 4 vCPUs (AMD EPYC).", "CCSD(T) in a triple-zeta basis, and MP2 in a quadruple-zeta one, in the DFT code, 3 runs (11 to 14 atoms): 14 to 765 s each on 16 vCPUs (AMD EPYC).", "CCSD(T) in a triple-zeta basis, and MP2 in a quadruple-zeta one, in the DFT code (10 atoms): 84 s on 8 vCPUs (AMD EPYC)."]}